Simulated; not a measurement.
{"formula": "YSe3O9", "space_group": "Cc", "property": "electric field gradients and quadrupole couplings", "method": {"name": "r²SCAN", "program": "dft", "known_error": "In our tests on 74 crystals, none a known magnet or with a U, 83 quadrupole couplings lay typically 10% from the measured ones, but small ones can be far off, and in four salts with nearly degenerate d orbitals Fe's Mössbauer splittings were mostly 1.6 to 3 times too large."}, "notes": ["The gradients are for atoms at rest. Vzz is the tensor's principal value of largest size. A coupling is the size of eQVzz/h, for the isotope's tabulated quadrupole moment Q (Stone, IAEA, INDC(NDS)-0833, 2021). A site's number counts its element's sites in the structure's order.", "The gradients are those of the magnetic state, whose order, uneven filling of the orbitals or slight distortion can give a site a gradient or an asymmetry that the structure's symmetry forbids. Where it makes a site's atoms differ, the largest is given. An NQR line leaves out the hyperfine field of that order, which would split it.", "The remaining notes are on the crystal's structure and ground state.", "r²SCAN can choose the wrong magnetic order, or give one to a crystal that really has none."], "caution": "Some of these results are doubtful; see the notes after them.", "structure": {"cell": {"a": 13.931, "b": 8.321, "c": 10.013, "beta": 126.84}, "sites": [["Y", "4a", 0, 0.236, 0], ["Se", "4a", 0.1406, 0.1256, 0.7893], ["Se", "4a", 0.2426, 0.4697, 0.7497], ["Se", "4a", 0.335, 0.0338, 0.6306], ["O", "4a", 0.0634, 0.1111, 0.8642], ["O", "4a", 0.131, 0.0564, 0.21], ["O", "4a", 0.1558, 0.3962, 0.8021], ["O", "4a", 0.1734, 0.3682, 0.1382], ["O", "4a", 0.2599, 0.3333, 0.652], ["O", "4a", 0.2908, 0.1248, 0.9645], ["O", "4a", 0.3706, 0.4691, 0.421], ["O", "4a", 0.4139, 0.0881, 0.292], ["O", "4a", 0.4351, 0.1292, 0.6224]], "relaxed_in": "r²SCAN", "starting_structure": "a calculated one from the Alexandria database"}, "values": {"sites": {"Y": {"Vzz_1e21_V_per_m2": 4.05, "asymmetry": 0.24}, "Se1": {"Vzz_1e21_V_per_m2": -22.3, "asymmetry": 0.37}, "Se2": {"Vzz_1e21_V_per_m2": -6.69, "asymmetry": 0.37}, "Se3": {"Vzz_1e21_V_per_m2": -36.4, "asymmetry": 0.52}, "O1": {"Vzz_1e21_V_per_m2": 15.5, "asymmetry": 0.17, "Vzz_axis": "towards a neighbouring Se", "isotope": "17O", "quadrupole_coupling_size_MHz": 9.6, "highest_NQR_line_MHz": 2.86}, "O2": {"Vzz_1e21_V_per_m2": 14.9, "asymmetry": 0.34, "Vzz_axis": "at 12° to its shortest bond (to Se)", "isotope": "17O", "quadrupole_coupling_size_MHz": 9.2, "highest_NQR_line_MHz": 2.7}, "O3": {"Vzz_1e21_V_per_m2": -15.2, "asymmetry": 0.88, "Vzz_axis": "at 89° to its shortest bond (to Se)", "isotope": "17O", "quadrupole_coupling_size_MHz": 9.44, "highest_NQR_line_MHz": 2.54}, "O4": {"Vzz_1e21_V_per_m2": 16.7, "asymmetry": 0.09, "Vzz_axis": "towards a neighbouring Se", "isotope": "17O", "quadrupole_coupling_size_MHz": 10.3, "highest_NQR_line_MHz": 3.09}, "O5": {"Vzz_1e21_V_per_m2": 18.4, "asymmetry": 0.07, "Vzz_axis": "towards a neighbouring Se", "isotope": "17O", "quadrupole_coupling_size_MHz": 11.4, "highest_NQR_line_MHz": 3.41}, "O6": {"Vzz_1e21_V_per_m2": 15.9, "asymmetry": 0.88, "Vzz_axis": "at 23° to its shortest bond (to Se)", "isotope": "17O", "quadrupole_coupling_size_MHz": 9.82, "highest_NQR_line_MHz": 2.65}, "O7": {"Vzz_1e21_V_per_m2": 16.9, "asymmetry": 0.09, "Vzz_axis": "towards a neighbouring Se", "isotope": "17O", "quadrupole_coupling_size_MHz": 10.4, "highest_NQR_line_MHz": 3.13}, "O8": {"Vzz_1e21_V_per_m2": 13.3, "asymmetry": 0.34, "Vzz_axis": "towards a neighbouring Se", "isotope": "17O", "quadrupole_coupling_size_MHz": 8.25, "highest_NQR_line_MHz": 2.42}, "O9": {"Vzz_1e21_V_per_m2": 13.5, "asymmetry": 0.28, "Vzz_axis": "towards a neighbouring Se", "isotope": "17O", "quadrupole_coupling_size_MHz": 8.36, "highest_NQR_line_MHz": 2.47}}}, "ground_state": {"method": "r²SCAN", "program": "dft", "energy_above_hull_meV_per_atom": 127, "magnetic_order": "ferromagnetic", "kind_of_order_is_decided_in_this_method": false}, "notes_on_the_results": {"notes": ["By Löwdin's projections, O4's p orbital along the axis of Vzz holds 1.39 electrons, and the two across it 1.80 each on average; O5's p orbital along the axis of Vzz holds 1.35 electrons, and the two across it 1.80 each on average; O7's p orbital along the axis of Vzz holds 1.38 electrons, and the two across it 1.80 each on average. These counts move charge from anions to cations, so they compare only between sites with like neighbours, and to about 0.03 electron. In our tests such counts followed large changes of a gradient, but not always those of about 10%.", "Where the asymmetry is near 1, Vzz's sign and axis say little.", "The remaining notes are on the crystal's structure and ground state.", "The magnetic order is undecided, since the lowest states are too close to rank with confidence.", "The gap depends on the order: in r²SCAN and on the same k-points, another state, with opposed spins and no net moment, has a gap that is 0.07 eV wider.", "Where a spin is spread over several atoms, as here, the gap in r²SCAN was typically about half of HSE06's in our tests."]}, "run_times": {"this_property": ["r²SCAN single point with electric field gradients (26 atoms, 96 k-points, spin-polarised): 65 s on 16 vCPUs (AMD EPYC).", "r²SCAN single point (26 atoms, 96 k-points, spin-polarised): 70 s on 16 vCPUs (AMD EPYC).", "Together these used 36 vCPU-minutes."]}}